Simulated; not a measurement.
{"material": "amorphous La₀.₈Ta₀.₂O₁.₇ on 4H-SiC", "family": "amorphous insulators on GaN and silicon carbide", "design": {"channel": "4H-SiC", "host": "La", "guest": "Ta", "share": 0.2, "nitrogen": 0}, "what": "one cell of amorphous La₀.₈Ta₀.₂O₁.₇", "formula": "La27Ta7O58", "method": "Quenched from the melt with the learned potential PET-MAD, which also gave the vibrations, and relaxed with its cell in r²SCAN (our DFT code). The gap with vibrations is from one snapshot, so its difference from the gap at rest is noisy. A gap is at Γ. It passes over one filled level for every 20 anions, and up to as many empty ones that are spread over fewer than ten atoms. The optical permittivity is from r²SCAN in VASP.", "check_against_measurements": {"summary": "Barriers for holes were compared with 18 photoemission values from three groups, mostly of simple oxides on GaN. A change of insulator within one group's values was 0.63 eV off, against 1.03 eV for predicting no change, but among the metal oxides alone it was hardly better than predicting no change. Barriers for electrons failed the same check (1.6 eV off, no better than no change), and oxynitrides, the interface's own dipole and the other properties are unchecked.", "properties": {"barrier for holes": {"bar": "missed, with an error in a change of 0.63 eV, where 0.5 was allowed and predicting no change gives 1.03", "least_change_taken_as_resolved": "0.65 eV"}}, "failed": {"barrier for electrons": "an error in a change of 1.63 eV, against a bar of 0.50 and 1.60 for predicting no change"}}, "known_limit": "Against 12 measured cases on GaN and SiC, ten of this method's conduction edges were within about 0.8 eV, as often high as low. MgO's was about 3 eV too low, and that of an oxide of Al and Ti 1.5 eV too high. So a change in the barrier for electrons between insulators was no better than predicting none.", "caveats": ["By our own rule, a cell is partly crystallised if its cations' strongest Bragg peak is over half a perfect crystal's. Glassy ones have 0.15 to 0.4 of it, and some lie between.", "The hybrid's gaps of these glasses can miss those of real films by about 2 eV either way. Silica's is 9.9 eV against a measured 8.9 (Afanas'ev and Stesmans, 2000), and MgO's barriers on GaN are 2.3 eV for holes and 0.1 for electrons, against a measured 1.2 and 2.8 (Supardan and colleagues, 2019)."], "quench_ps": 14.1, "partly_crystallised": true, "density_g_cm3": 6.868, "optical_permittivity_zz": 4.486, "gap_ev": {"r2scan": 4.114, "hse06": 5.17, "dielectric_dependent_pbe0": 5.683, "dielectric_dependent_pbe0_with_vibrations": 5.408}, "cations": {"La": {"anions_around": 7.074, "median_bond_angstrom": 2.481}, "Ta": {"anions_around": 6.0, "median_bond_angstrom": 2.01}}, "largest_force_left_ev_angstrom": 0.062, "structure_from_learned_potential": {"lattice_angstrom": [[11.296, 0.0, 0.0], [0.0, 11.296, 0.0], [0.0, 0.0, 11.296]], "sites_fractional": [["La", 0.5986, 0.9365, 0.7673], ["O", 0.8651, 0.6124, 0.8574], ["O", 0.6493, 0.8073, 0.1803], ["La", 0.9753, 0.5266, 0.3521], ["Ta", 0.4017, 0.7182, 0.6079], ["O", 0.743, 0.9468, 0.6149], ["La", 0.7347, 0.9968, 0.2037], ["O", 0.4909, 0.8779, 0.5947], ["O", 0.1897, 0.9883, 0.4293], ["O", 0.342, 0.7413, 0.4308], ["O", 0.893, 0.68, 0.0874], ["La", 0.649, 0.5701, 0.8183], ["O", 0.2195, 0.0473, 0.0014], ["O", 0.0981, 0.6981, 0.7997], ["Ta", 0.5324, 0.4202, 0.0604], ["La", 0.2475, 0.4021, 0.5301], ["O", 0.9153, 0.2986, 0.8633], ["La", 0.4654, 0.2315, 0.3525], ["La", 0.145, 0.796, 0.4692], ["O", 0.5452, 0.6649, 0.5237], ["O", 0.8961, 0.4433, 0.1797], ["La", 0.489, 0.2814, 0.7016], ["O", 0.2943, 0.3619, 0.7286], ["O", 0.9806, 0.9458, 0.5464], ["O", 0.1416, 0.4073, 0.3476], ["O", 0.6119, 0.4244, 0.2286], ["O", 0.4782, 0.4425, 0.8979], ["La", 0.8824, 0.3498, 0.6546], ["La", 0.6498, 0.4918, 0.4957], ["Ta", 0.7252, 0.0768, 0.4911], ["La", 0.2733, 0.0024, 0.2346], ["O", 0.8573, 0.1198, 0.3842], ["O", 0.9005, 0.8147, 0.7224], ["O", 0.0632, 0.8462, 0.0139], ["La", 0.0191, 0.0614, 0.0516], ["O", 0.3559, 0.1871, 0.1766], ["O", 0.0992, 0.1456, 0.2221], ["La", 0.3081, 0.6526, 0.1627], ["La", 0.3454, 0.0282, 0.5682], ["La", 0.2214, 0.8633, 0.8702], ["O", 0.7544, 0.6241, 0.3727], ["O", 0.1731, 0.8162, 0.2382], ["O", 0.4703, 0.3828, 0.5089], ["La", 0.9657, 0.4767, 0.9869], ["O", 0.4329, 0.0118, 0.3672], ["O", 0.7043, 0.9293, 0.4026], ["O", 0.1535, 0.3796, 0.9678], ["O", 0.9668, 0.7469, 0.3306], ["O", 0.5959, 0.9858, 0.046], ["La", 0.4227, 0.1054, 0.9757], ["La", 0.7409, 0.2067, 0.919], ["O", 0.845, 0.1393, 0.6196], ["O", 0.8076, 0.0056, 0.8445], ["O", 0.3314, 0.1174, 0.7667], ["O", 0.6551, 0.7791, 0.9138], ["O", 0.2953, 0.2088, 0.4691], ["O", 0.6701, 0.3876, 0.7053], ["La", 0.7188, 0.6087, 0.1734], ["Ta", 0.5347, 0.8192, 0.0426], ["La", 0.8633, 0.8118, 0.9313], ["La", 0.7866, 0.2903, 0.2565], ["O", 0.2783, 0.6902, 0.9756], ["O", 0.5739, 0.1317, 0.8255], ["O", 0.4339, 0.8924, 0.9185], ["O", 0.0076, 0.6527, 0.5485], ["O", 0.5239, 0.6421, 0.0695], ["O", 0.0961, 0.6065, 0.1638], ["O", 0.5642, 0.26, 0.0481], ["O", 0.0777, 0.2666, 0.6062], ["O", 0.9162, 0.9155, 0.1594], ["O", 0.2711, 0.836, 0.6491], ["La", 0.1523, 0.2315, 0.7993], ["La", 0.8211, 0.7709, 0.5035], ["La", 0.2048, 0.3255, 0.1654], ["Ta", 0.0243, 0.7664, 0.1702], ["O", 0.83, 0.157, 0.097], ["O", 0.3796, 0.447, 0.1343], ["O", 0.6933, 0.468, 0.0008], ["O", 0.4613, 0.6704, 0.7584], ["O", 0.0437, 0.0302, 0.7878], ["O", 0.0323, 0.4799, 0.7342], ["La", 0.519, 0.8279, 0.3684], ["La", 0.285, 0.5425, 0.8334], ["O", 0.5832, 0.1357, 0.5605], ["La", 0.0564, 0.1412, 0.4391], ["O", 0.8394, 0.3845, 0.4426], ["Ta", 0.971, 0.6322, 0.7159], ["Ta", 0.9106, 0.9902, 0.6942], ["O", 0.6493, 0.1515, 0.3393], ["O", 0.413, 0.8413, 0.1644], ["O", 0.286, 0.5932, 0.6191], ["O", 0.799, 0.5927, 0.6365]]}, "structure_after_r2scan": {"lattice_angstrom": [[11.62, 0.443, 0.053], [0.443, 11.177, 0.031], [0.053, 0.031, 11.085]], "sites_fractional": [["La", 0.5892, 0.953, 0.7525], ["O", 0.8699, 0.6066, 0.8488], ["O", 0.6447, 0.8062, 0.1776], ["La", 0.9725, 0.5261, 0.349], ["Ta", 0.3955, 0.7146, 0.6033], ["O", 0.7515, 0.9399, 0.6184], ["La", 0.7241, 0.9992, 0.1973], ["O", 0.4805, 0.8772, 0.597], ["O", 0.1833, 0.0114, 0.425], ["O", 0.3401, 0.7506, 0.4221], ["O", 0.9083, 0.67, 0.0885], ["La", 0.6362, 0.5696, 0.8298], ["O", 0.209, 0.0553, 0.9899], ["O", 0.1089, 0.6746, 0.8019], ["Ta", 0.5305, 0.43, 0.0769], ["La", 0.207, 0.405, 0.5561], ["O", 0.9219, 0.2831, 0.8703], ["La", 0.4623, 0.2439, 0.344], ["La", 0.1409, 0.81, 0.464], ["O", 0.5411, 0.6646, 0.5166], ["O", 0.9051, 0.4313, 0.1794], ["La", 0.4867, 0.2885, 0.6792], ["O", 0.2924, 0.3562, 0.7442], ["O", 0.9793, 0.9432, 0.541], ["O", 0.1233, 0.3763, 0.367], ["O", 0.618, 0.4466, 0.2351], ["O", 0.4804, 0.444, 0.9102], ["La", 0.8841, 0.3484, 0.6598], ["La", 0.6666, 0.4981, 0.4916], ["Ta", 0.7233, 0.0722, 0.4907], ["La", 0.2653, 0.0098, 0.2279], ["O", 0.8472, 0.1072, 0.3723], ["O", 0.9183, 0.8097, 0.7231], ["O", 0.0576, 0.8441, 0.0058], ["La", 0.003, 0.0651, 0.0406], ["O", 0.341, 0.1917, 0.1699], ["O", 0.0849, 0.1546, 0.2099], ["La", 0.3126, 0.6608, 0.1783], ["La", 0.3339, 0.0368, 0.5645], ["La", 0.2209, 0.8657, 0.8701], ["O", 0.7683, 0.625, 0.3624], ["O", 0.1641, 0.8288, 0.2311], ["O", 0.5303, 0.3699, 0.493], ["La", 0.961, 0.4621, 0.9784], ["O", 0.4249, 0.0248, 0.3636], ["O", 0.7007, 0.9264, 0.4018], ["O", 0.1506, 0.3756, 0.9701], ["O", 0.9694, 0.7575, 0.3304], ["O", 0.5782, 0.9879, 0.0474], ["La", 0.4183, 0.1153, 0.9732], ["La", 0.7262, 0.2299, 0.915], ["O", 0.8398, 0.1377, 0.6147], ["O", 0.8149, 0.0084, 0.847], ["O", 0.3367, 0.1035, 0.7664], ["O", 0.6531, 0.7789, 0.9096], ["O", 0.3384, 0.2428, 0.5108], ["O", 0.6795, 0.3887, 0.7186], ["La", 0.7264, 0.61, 0.1631], ["Ta", 0.5297, 0.8221, 0.0387], ["La", 0.8565, 0.8079, 0.9306], ["La", 0.7812, 0.2928, 0.2545], ["O", 0.2827, 0.6936, 0.9855], ["O", 0.5684, 0.1487, 0.8299], ["O", 0.4299, 0.8956, 0.9161], ["O", 0.0331, 0.6452, 0.5449], ["O", 0.5303, 0.6368, 0.0645], ["O", 0.1114, 0.6036, 0.1857], ["O", 0.5639, 0.2647, 0.0767], ["O", 0.0809, 0.2455, 0.6117], ["O", 0.9015, 0.9104, 0.1443], ["O", 0.2646, 0.8334, 0.6472], ["La", 0.1565, 0.2201, 0.8101], ["La", 0.8337, 0.7718, 0.4999], ["La", 0.1917, 0.3349, 0.1706], ["Ta", 0.0259, 0.766, 0.1661], ["O", 0.8156, 0.1587, 0.0934], ["O", 0.3825, 0.447, 0.1579], ["O", 0.6986, 0.4502, 0.9998], ["O", 0.4536, 0.6642, 0.7581], ["O", 0.0455, 0.024, 0.7844], ["O", 0.0404, 0.4627, 0.7252], ["La", 0.5184, 0.8348, 0.3703], ["La", 0.2888, 0.5414, 0.8421], ["O", 0.583, 0.1145, 0.5754], ["La", 0.0289, 0.1552, 0.428], ["O", 0.8598, 0.3678, 0.4404], ["Ta", 0.9842, 0.6263, 0.7126], ["Ta", 0.9138, 0.9892, 0.6972], ["O", 0.6442, 0.157, 0.3451], ["O", 0.4118, 0.842, 0.1668], ["O", 0.2995, 0.5827, 0.6107], ["O", 0.8266, 0.5877, 0.6189]]}, "run_times": ["r²SCAN and HSE06 on the channel's crystal in our DFT code (8 atoms): 8 s on 16 vCPUs (Intel Xeon).", "melt, quench and vibrations of the glass with PET-MAD, 6 runs (92 atoms): 777 to 932 s each on 4 vCPUs (Intel Xeon).", "r²SCAN relaxation of the glass in our DFT code, 6 runs (92 atoms): 192 to 1,017 s each on 16 vCPUs (AMD EPYC, Intel Xeon).", "levels of the glass in our DFT code, once with HSE06 and twice with dielectric-dependent PBE0, 6 runs (92 atoms): 218 to 322 s each on 16 vCPUs (AMD EPYC).", "melt and quench of the insulator on the channel with PET-MAD, 10 runs (261 atoms): 638 to 2,493 s each on 16 vCPUs (AMD EPYC, Intel Xeon).", "r²SCAN relaxation of the stack in our DFT code, 10 runs (357 atoms): 313 to 777 s each on 16 vCPUs (AMD EPYC, Intel Xeon)."]}